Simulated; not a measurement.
{"formula": "Mo2Pd9Zn", "space_group": "P4/mmm", "property": "magnetic ground state among collinear orders", "method": {"name": "r²SCAN", "program": "dft", "known_error": "On metals with no moment on V to Ni or in an f shell in our tests, it told rightly whether a magnet has a net moment or is an antiferromagnet in 4 of 7, gave moments to 7 of 18 that have no magnetic order, and made weak magnets' moments several times too large. Its competing phases and elements may have used any of our builds. Put on one zero, their energies agreed within 0.13 meV per atom in nine of ten, but about one magnetic run in fifty ended in another state."}, "notes": ["The moments are spins alone, and a site's is that within a sphere whose radius is about 0.4 of its atom's shortest bond.", "A label such as Pd2 counts that element's sites, in the structure's order.", "r²SCAN can give a metal moments that are too large, or that the real one lacks, and can choose the wrong order."], "caution": "Some of these results are doubtful; see the notes after them.", "values": {"magnetic_order": "antiferromagnetic", "kind_of_order_is_decided_in_this_method": false, "net_moment_μB_per_formula_unit": 0.0, "site_moments_μB": {"Mo": [1.06, -1.06], "Pd2": [0.04, -0.04]}, "list_of_orders": [{"order": "parallel spins", "energy_meV_per_magnetic_atom": 0}, {"order": "the ground state's order (spins opposed in none of the Mo–Mo pairs at 3.89 Å, none at 4.09 Å and all at 7.67 Å)", "energy_meV_per_magnetic_atom": 0.3}, {"order": "spins opposed in none of the Mo–Mo pairs at 3.89 Å, all at 4.09 Å and none at 7.67 Å", "energy_meV_per_magnetic_atom": 16.2}, {"order": "spins opposed in all of the Mo–Mo pairs at 3.89 Å, all at 4.09 Å and none at 7.67 Å", "energy_meV_per_magnetic_atom": 16.4}]}, "structure": {"cell": {"a": 3.891, "c": 11.761}, "sites": [["Mo", "2g", 0, 0, 0.3262], ["Pd", "1c", 0.5, 0.5, 0], ["Pd", "2e", 0, 0.5, 0.5], ["Pd", "2h", 0.5, 0.5, 0.3348], ["Pd", "4i", 0, 0.5, 0.1689], ["Zn", "1a", 0, 0, 0]], "relaxed_in": "r²SCAN", "starting_structure": "a calculated one from the Alexandria database"}, "ground_state": {"method": "r²SCAN", "program": "dft", "energy_above_hull_meV_per_atom": 60}, "notes_on_the_results": {"notes": ["By their coarse meshes of k-points, the list's energies can be several meV off.", "The magnetic order is undecided, since the lowest states are too close to rank with confidence. One of them has a net moment of 2.5 μB per formula unit, and the values are for another. Spins are parallel out to 6.86 Å, and opposed in all of the Mo–Mo pairs at 7.67 Å and in none at 7.78 Å. The spins form (001) layers 4.1 to 7.7 Å apart, two up and two down.", "This is the lowest state found from 14 collinear starts. The list's distances and energies, per Mo, are from rougher runs with fewer k-points, on the structure relaxed from parallel spins. With the full k-points, and relaxed only where that promised a gain, this state lies 1.5 meV per Mo below parallel spins. Relaxing this order promised next to no gain, so its structure is the one to which the parallel start relaxed. The list leaves out further states, from +16.5 up."]}}